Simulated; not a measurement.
{"formula": "RbK3Cr2O8", "space_group": "P-3m1", "property": "Bader charges", "method": {"name": "r²SCAN, with Bader's analysis of the density", "program": "our DFT code", "known_error": "In our tests on over 100 crystals, our DFT code's and VASP's mean charges of an element differed by 0.01 e in the median, and by about 0.3 e at most, in perchlorates, where our DFT code's match a calculation with all the electrons."}, "notes": ["Sites are numbered by element in the order of the structure's list, and are given only where an element's atoms differ by 0.05 e or more.", "A Bader charge is not an oxidation state: in a salt it's usually smaller, and in an alloy it also counts how the atoms share the space.", "Our own script averages the atoms' charges, and gives any maximum of the density on a bond between two like atoms of a non-metal or metalloid to those atoms.", "The remaining notes are on the crystal's structure and ground state.", "In a chromate or an alkali metal's vanadate, the gap in r²SCAN can be too wide, as four were by 15 to 23% in our tests."], "structure": {"cell": {"a": 5.924, "c": 8.568}, "sites": [["Rb", "1a", 0, 0, 0], ["K", "1b", 0, 0, 0.5], ["K", "2d", "1/3", "2/3", 0.2157], ["Cr", "2d", "1/3", "2/3", 0.6986], ["O", "2d", "1/3", "2/3", 0.5091], ["O", "6i", 0.1824, 0.8176, 0.7638]], "relaxed_in": "r²SCAN", "starting_structure": "a calculated one from the Alexandria database"}, "values": {"mean_charges_e": {"Rb": 0.88, "K": 0.89, "Cr": 2.17, "O": -0.99}, "charges_of_unlike_sites_e": {"O1": -0.93, "O2": -1.0}, "mean_basin_volumes_Å3": {"Rb": 25.9, "K": 21.2, "Cr": 7.3, "O": 18.8}}, "ground_state": {"method": "r²SCAN", "program": "our DFT code", "energy_above_hull_meV_per_atom": 56, "magnetic_order": "none"}, "notes_on_the_results": {"notes": ["The basins leave out 2% of the cell, where the density is under 0.001 electrons per bohr³."]}, "run_times": {"this_property": ["Our DFT code, r²SCAN single point with Bader charges (14 atoms, 240 k-points): 27 s on 4 vCPUs (Intel Xeon)."]}}